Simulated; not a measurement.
{"formula": "Ag2HgSiSe2S2", "space_group": "C2", "property": "refractive index and optical absorption", "method": {"name": "r²SCAN by independent particles, moved to HSE06's gap, without excitons, local fields, phonons or spin–orbit coupling", "program": "dft", "known_error": "In our tests on 54 crystals with direct gaps over 1.2 eV, it missed the refractive index measured below the gap by 3% on average, while Abbe numbers were about a quarter too high, and absorption near the edge was often only half the measured."}, "notes": ["If p, d or f levels of Hg form a band edge, spin–orbit coupling mixes them, which can shrink the spread between polarisations.", "The onsets share the error of HSE06's gap. In our tests on 80 compounds of Cu or Ag, HSE06 missed the measured gap by 0.35 eV on average, and was usually too narrow.", "The remaining notes are on the crystal's structure and ground state.", "r²SCAN puts Cu's and Ag's filled d levels too high, so such a compound's gap is typically 0.6 to 1.1 eV too narrow, and can close."], "caution": "Some of these results are doubtful; see the notes after them.", "values": {"refractive_index_at_long_wavelengths": 2.67, "electronic_permittivity": 7.11, "refractive_index_at_589_nm": 2.94, "refractive_index_at_589_nm_by_polarisation": {"at 48° from c": 2.87, "along b": 2.93, "at 23° from a": 3.02}, "birefringence_at_long_wavelengths": 0.061, "birefringence_at_589_nm": 0.143, "abbe_number": null, "onset_of_direct_absorption_at_1_per_μm_eV": 1.46, "onset_above_band_gap_eV": 0.2, "onset_of_direct_absorption_at_10_per_μm_eV": 2.53, "direct_absorption_at_589_nm_per_μm": 5.0, "efficiency_of_an_ideal_solar_cell_0.5_μm_thick_by_direct_absorption_percent": 26.1}, "structure": {"cell": {"a": 13.01, "b": 5.686, "c": 5.719, "beta": 115.34}, "sites": [["Ag", "4c", 0.2474, 0, 0.2932], ["Hg", "2a", 0, 0.567, 0], ["Si", "2b", 0, 0.0476, 0.5], ["Se", "4c", 0.1254, 0.8135, 0.8263], ["S", "4c", 0.1044, 0.2489, 0.3724]], "relaxed_in": "r²SCAN", "starting_structure": "a calculated one from the Open Quantum Materials Database"}, "ground_state": {"method": "r²SCAN", "program": "dft", "energy_above_hull_meV_per_atom": 37, "magnetic_order": "none"}, "notes_on_the_results": {"notes": ["Every transition is moved up by 0.60 eV, which makes the least direct gap 1.42 eV, as in HSE06. The band gap in HSE06 is 1.26 eV, and without phonons nothing is absorbed between the two.", "The transition across r²SCAN's least direct gap, at Γ, is allowed: its Kane energy 2|p|²/m is 2.44 eV, as a mean over polarisations. That is summed over the 2 transitions within about 0.03 eV of the lowest.", "Some polarisation reaches 1 per μm at 1.44 eV, and at 1.76 eV all of them do, a spread of 0.32 eV. The first polarisation lies nearly perpendicular to the ab plane and the last at 5° from a, 86° apart.", "Up to 8 eV, the mean ε₂, smoothed, has a peak of 7.3 at 5.7 eV.", "Light of 589 nm lies above the direct gap, so the index there is the real part of a complex one, which we haven't tested and which can change fast with the wavelength. The mean index rises by 0.0962 from 656 to 486 nm, for an Abbe number of 20.2, which doesn't count, since the crystal absorbs at or near those wavelengths.", "Sunlight (AM1.5G) offers 37.1 mA/cm² above the band gap of 1.26 eV, of which a film 500 nm thick on a mirror, with no reflection at its front, absorbs 29.6 by direct transitions. With only the radiative loss of a perfect absorber with that gap, a film's efficiency would be 26.1%."]}, "run_times": {"this_property": ["HSE06 single point with band energies (8 atoms, 75 k-points, bands at 3 k-points): 32 s on 16 vCPUs (AMD EPYC).", "r²SCAN single point with independent-particle optics, 2 runs (8 atoms, 200 k-points): 37 s (1 k-point for the optics, 13 empty bands) and 6.5 min (36 empty bands) on 4 vCPUs (AMD EPYC).", "Together these used 37 vCPU-minutes."]}}